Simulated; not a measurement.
{"formula": "Rb2KZnCl5", "space_group": "I4/mcm", "property": "spin–orbit splittings at the band edges", "method": {"name": "r²SCAN with spin–orbit coupling", "program": "dft", "known_error": "In our tests on 11 semiconductors with no atom heavier than tellurium, r²SCAN's split-off energies were typically 5% under the measured ones (in Carrier and Wei, arXiv:cond-mat/0403409), while its gaps are usually too narrow, and its spin splittings have had only one test against measurement (Sakano et al., arXiv:1205.3005)."}, "notes": ["The bands, and so the gap, were made self-consistent with spin–orbit coupling, with no atom moved.", "The crystal has an inversion, which with time reversal keeps every level twofold, so no band's spins are split.", "The remaining notes are on the crystal's structure and ground state.", "The gap of a halide in r²SCAN+rVV10 is typically 25 to 35% too narrow, by our tests."], "structure": {"cell": {"a": 8.577, "c": 14.032}, "sites": [["Rb", "8h", 0.1575, 0.6575, 0], ["K", "4a", 0, 0, 0.25], ["Zn", "4b", 0, 0.5, 0.25], ["Cl", "4c", 0, 0, 0], ["Cl", "16l", 0.149, 0.649, 0.3457]], "relaxed_in": "r²SCAN+rVV10", "starting_structure": "a calculated one from the Alexandria database"}, "values": {"r²SCAN_gap_without_the_coupling_eV": 5.03, "r²SCAN_gap_with_the_coupling_eV": 5.0, "valence_top_at": "Γ", "conduction_bottom_at": "Γ", "valence_spin_splitting_meV": 0, "valence_spin_splitting_coefficient_α_eV_Å": 0, "conduction_spin_splitting_meV": 0, "conduction_spin_splitting_coefficient_α_eV_Å": 0}, "ground_state": {"method": "r²SCAN+rVV10", "program": "dft", "energy_above_hull_meV_per_atom": 20, "magnetic_order": "none"}, "notes_on_the_results": {"notes": ["Without the coupling, neither edge is a threefold level that lies clear of the other bands, so no split-off energy is given."]}, "run_times": {"this_property": ["r²SCAN single point, 2 runs (18 atoms): 13 s (16 k-points) and 18 s (75 k-points) on 4 vCPUs (Intel Xeon).", "r²SCAN single point with band energies, 2 runs (18 atoms, 16 k-points): 7 s (bands at 38 k-points) and 9 s (bands at 26 k-points) on 16 vCPUs.", "r²SCAN single point with band energies (18 atoms, 16 k-points, bands at 10 k-points): 23 s on 4 vCPUs (Intel Xeon).", "r²SCAN+SOC single point with band energies (18 atoms, 16 k-points, with a search for the band edges over many further k-points): 21 s on 16 vCPUs (AMD EPYC).", "Together these used 13 vCPU-minutes."]}}